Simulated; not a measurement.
{"formula": "MgV6O5F19", "space_group": "P1", "property": "band gap", "method": {"name": "HSE06, without phonons or spin–orbit coupling", "program": "dft", "known_error": "In our tests on seven magnetic oxides of Ti or V, HSE06's gap was 0.9 to 2.2 eV wider than the measured one."}, "notes": ["Excitations within a partly filled d shell can absorb light far below this gap.", "The remaining notes are on the crystal's structure and ground state.", "r²SCAN+U+rVV10 can choose the wrong magnetic order, or give one to a crystal that really has none.", "A U can give moments to a compound with one d electron that really has none, as it does the metal SrVO₃, and VO₂, whose ions really pair."], "caution": "The crystal's structure or ground state is in some doubt; see the notes after the results.", "structure": {"cell": {"a": 5.367, "b": 5.299, "c": 13.302, "alpha": 78.52, "beta": 89.94, "gamma": 90.36}, "sites": [["Mg", "1a", 0.0075, -0.0055, 0.017], ["V", "1a", 0.2612, 0.3588, 0.8348], ["V", "1a", 0.2894, 0.9233, 0.5144], ["V", "1a", 0.3203, 0.6548, 0.1964], ["V", "1a", 0.6941, 0.8402, 0.8362], ["V", "1a", 0.7533, 0.1741, 0.1983], ["V", "1a", 0.7713, 0.4507, 0.5165], ["O", "1a", 0.4616, 0.6826, 0.508], ["O", "1a", 0.4754, 0.0533, 0.8384], ["O", "1a", 0.477, 0.3792, 0.1999], ["O", "1a", 0.5388, 0.8749, 0.1919], ["O", "1a", 0.5389, 0.5645, 0.8332], ["F", "1a", 0.044, 0.9628, 0.1699], ["F", "1a", 0.0541, 0.264, 0.5224], ["F", "1a", 0.0507, 0.6272, 0.8462], ["F", "1a", 0.2177, 0.3747, 0.7065], ["F", "1a", 0.2755, 0.0845, 0.3874], ["F", "1a", 0.2505, 0.7206, 0.0564], ["F", "1a", 0.265, 0.2596, 0.977], ["F", "1a", 0.2213, 0.6224, 0.3221], ["F", "1a", 0.2696, 0.9065, 0.6458], ["F", "1a", 0.5693, 0.1549, 0.5235], ["F", "1a", 0.7371, 0.4481, 0.6461], ["F", "1a", 0.7935, 0.0581, 0.3267], ["F", "1a", 0.7587, 0.7644, 0.9768], ["F", "1a", 0.7547, 0.2239, 0.0561], ["F", "1a", 0.7447, 0.5292, 0.3843], ["F", "1a", 0.7979, 0.9264, 0.711], ["F", "1a", 0.9694, 0.1163, 0.8635], ["F", "1a", 0.9666, 0.4549, 0.1894], ["F", "1a", 0.9806, 0.7667, 0.5095]], "relaxed_in": "r²SCAN+U+rVV10 (U = 1 eV on V)", "starting_structure": "a calculated one from the Materials Project"}, "values": {"band_gap_eV": 2.98, "gap_type": null, "least_direct_gap_eV": null, "sizes_of_the_largest_moments_within_atomic_spheres_μB": {"V": 0.74}}, "ground_state": {"method": "r²SCAN+U+rVV10", "program": "dft", "energy_above_hull_meV_per_atom": 39, "band_gap_eV": 1.36, "magnetic_order": "antiferromagnetic"}, "notes_on_the_results": {"notes": ["Whether the gap is direct is left open, since the calculated cell, of 62 atoms, is nearly 6 copies of a smaller one, whose bands it folds together.", "The remaining notes are on the crystal's structure and ground state.", "The crystal's relaxation moved far from the starting structure."]}, "run_times": {"this_property": ["HSE06 single point with band energies (62 atoms, 8 k-points, bands at 5 k-points, spin-polarised): 7.1 min on 32 vCPUs (Intel Xeon)."]}}